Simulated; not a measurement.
{"material": "amorphous Si₀.₈Y₀.₂O₁.₉ on GaN", "family": "amorphous insulators on GaN and silicon carbide", "design": {"channel": "GaN", "host": "Si", "guest": "Y", "share": 0.2, "nitrogen": 0}, "what": "band alignment of amorphous Si₀.₈Y₀.₂O₁.₉ on GaN(0001)", "method": "The line-up is the mean of 10 stacks in r²SCAN, and the insulator's edges are the median of 6 vibrating cells in dielectric-dependent PBE0. All were quenched with the learned potential PET-MAD. The channel's edges are HSE06's, with spin–orbit coupling. The code is our DFT code, but for the channel's lattice and spin–orbit shift and the permittivity, which are VASP's. The interfaces are abrupt, with no interlayer. A stack has a gap if r²SCAN gives it over 0.3 eV at its one k-point. The others are averaged in, and the barriers are unsound if they are the majority. The optical permittivity is from r²SCAN in VASP.", "check_against_measurements": {"summary": "Barriers for holes were compared with 18 photoemission values from three groups, mostly of simple oxides on GaN. A change of insulator within one group's values was 0.63 eV off, against 1.03 eV for predicting no change, but among the metal oxides alone it was hardly better than predicting no change. Barriers for electrons failed the same check (1.6 eV off, no better than no change), and oxynitrides, the interface's own dipole and the other properties are unchecked.", "properties": {"barrier for holes": {"bar": "missed, with an error in a change of 0.63 eV, where 0.5 was allowed and predicting no change gives 1.03", "least_change_taken_as_resolved": "0.65 eV"}}, "failed": {"barrier for electrons": "an error in a change of 1.63 eV, against a bar of 0.50 and 1.60 for predicting no change"}}, "known_limit": "Against 12 measured cases on GaN and SiC, ten of this method's conduction edges were within about 0.8 eV, as often high as low. MgO's was about 3 eV too low, and that of an oxide of Al and Ti 1.5 eV too high. So a change in the barrier for electrons between insulators was no better than predicting none.", "caveats": ["By our own rule, a cell is partly crystallised if its cations' strongest Bragg peak is over half a perfect crystal's. Glassy ones have 0.15 to 0.4 of it, and some lie between.", "The hybrid's gaps of these glasses can miss those of real films by about 2 eV either way. Silica's is 9.9 eV against a measured 8.9 (Afanas'ev and Stesmans, 2000), and MgO's barriers on GaN are 2.3 eV for holes and 0.1 for electrons, against a measured 1.2 and 2.8 (Supardan and colleagues, 2019)."], "against_photoemission": "This very pair wasn't compared. In the check's SiO₂ on GaN, the barrier for holes is within 0.1 eV of the median of 2 series of measurements (whose values span 1.2 eV). This design may miss by another amount.", "percent_of_stacks_with_a_gap": 100.0, "channel_gap_ev": 3.154, "values": {"electron_barrier_ev": 3.501, "hole_barrier_ev": 1.89, "insulator_gap_ev": 8.545, "density_g_cm3": 2.663, "optical_permittivity": 2.348}, "standard_errors_of_sampling": {"electron_barrier_ev": 0.127, "hole_barrier_ev": 0.114, "insulator_gap_ev": 0.123, "density_g_cm3": 0.049, "optical_permittivity": 0.032}, "partly_crystallised_but_counted_with_the_rest": {"stacks": "0 of 10", "cells_of_the_glass": "0 of 6"}, "definitions": "The barrier for holes is the channel's valence edge less the insulator's, and that for electrons is the insulator's conduction edge less the channel's. By our own rule, the glass's valence edge passes over one filled level for every 20 anions, which in oxides usually puts it 0.2 to 0.7 eV under the highest, and with nitrogen can put it further. Its conduction edge passes over up to as many empty levels that are spread over fewer than ten atoms.", "run_times": ["r²SCAN and HSE06 on the channel's crystal in our DFT code (4 atoms): 11 s on 16 vCPUs (Intel Xeon).", "melt, quench and vibrations of the glass with PET-MAD, 6 runs (116 atoms): 2,917 to 3,143 s each on 4 vCPUs (AMD EPYC).", "r²SCAN relaxation of the glass in our DFT code, 6 runs (116 atoms): 120 to 729 s each on 16 vCPUs (AMD EPYC, Intel Xeon).", "levels of the glass in our DFT code, once with HSE06 and twice with dielectric-dependent PBE0, 6 runs (116 atoms): 244 to 573 s each on 16 vCPUs (AMD EPYC, Intel Xeon).", "melt and quench of the insulator on the channel with PET-MAD, 10 runs (293 atoms): 871 to 1,643 s each on 16 vCPUs (AMD EPYC, Intel Xeon).", "r²SCAN relaxation of the stack in our DFT code, 10 runs (383 atoms): 288 to 1,454 s each on 16 vCPUs (AMD EPYC, Intel Xeon)."]}